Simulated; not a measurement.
{"formula": "AgCo(SeO3)2", "space_group": "Pna2_1", "property": "electric field gradients and quadrupole couplings", "method": {"name": "r²SCAN+U (U = 2.3 eV on Co)", "program": "dft", "known_error": "In our tests on 74 crystals, none a known magnet or with a U, 83 quadrupole couplings lay typically 10% from the measured ones, but small ones can be far off, and in four salts with nearly degenerate d orbitals Fe's Mössbauer splittings were mostly 1.6 to 3 times too large."}, "notes": ["The gradients are for atoms at rest. Vzz is the tensor's principal value of largest size. A coupling is the size of eQVzz/h, for the isotope's tabulated quadrupole moment Q (Stone, IAEA, INDC(NDS)-0833, 2021). A site's number counts its element's sites in the structure's order.", "The remaining notes are on the crystal's structure and ground state.", "r²SCAN+U puts Cu's and Ag's filled d levels too high, so such a compound's gap is typically 0.8 to 1.5 eV too narrow, and can close."], "values": {"sites": {"Ag": {"Vzz_1e21_V_per_m2": -6.35, "asymmetry": 0.71}, "Co": {"Vzz_1e21_V_per_m2": -2.65, "asymmetry": 0.63, "Vzz_axis": "towards a neighbouring O", "isotope": "59Co", "quadrupole_coupling_size_MHz": 26.9, "highest_NQR_line_MHz": 5.52}, "Se1": {"Vzz_1e21_V_per_m2": -31.6, "asymmetry": 0.05}, "Se2": {"Vzz_1e21_V_per_m2": -31.1, "asymmetry": 0.07}, "O1": {"Vzz_1e21_V_per_m2": 14.2, "asymmetry": 0.71, "isotope": "17O", "quadrupole_coupling_size_MHz": 8.79, "highest_NQR_line_MHz": 2.44}, "O2": {"Vzz_1e21_V_per_m2": 13.6, "asymmetry": 0.48, "isotope": "17O", "quadrupole_coupling_size_MHz": 8.44, "highest_NQR_line_MHz": 2.43}, "O3": {"Vzz_1e21_V_per_m2": 14.4, "asymmetry": 0.54, "isotope": "17O", "quadrupole_coupling_size_MHz": 8.88, "highest_NQR_line_MHz": 2.54}, "O4": {"Vzz_1e21_V_per_m2": 14.2, "asymmetry": 0.76, "isotope": "17O", "quadrupole_coupling_size_MHz": 8.82, "highest_NQR_line_MHz": 2.43}, "O5": {"Vzz_1e21_V_per_m2": 13.6, "asymmetry": 0.58, "isotope": "17O", "quadrupole_coupling_size_MHz": 8.41, "highest_NQR_line_MHz": 2.38}, "O6": {"Vzz_1e21_V_per_m2": 14.1, "asymmetry": 0.72, "isotope": "17O", "quadrupole_coupling_size_MHz": 8.7, "highest_NQR_line_MHz": 2.41}}}, "structure": {"cell": {"a": 13.573, "b": 5.105, "c": 7.454}, "sites": [["Ag", "4a", 0.1201, 0.1116, 0], ["Co", "4a", 0.1262, 0.7902, 0.4891], ["Se", "4a", 0.0335, 0.3062, 0.6794], ["Se", "4a", 0.2158, 0.2707, 0.3016], ["O", "4a", 0.0141, 0.5889, 0.5608], ["O", "4a", 0.0409, 0.091, 0.5005], ["O", "4a", 0.0865, 0.7553, 0.2393], ["O", "4a", 0.1652, 0.8341, 0.7367], ["O", "4a", 0.2103, 0.4889, 0.4798], ["O", "4a", 0.2376, 0.9888, 0.4166]], "relaxed_in": "r²SCAN+U (U = 2.3 eV on Co)", "starting_structure": "a guess, made by putting other elements into another crystal's structure, and relaxing or resizing it with learned potentials"}, "ground_state": {"method": "r²SCAN+U", "program": "dft", "energy_above_hull_meV_per_atom": 12, "magnetic_order": "none"}, "notes_on_the_results": {"notes": ["By Löwdin's projections, Co's d orbitals hold 7.22 electrons, and dxy + dx²−y² − (dxz + dyz)/2 − dz² is −0.03, with z along the axis of Vzz. These counts move charge from anions to cations, so they compare only between sites with like neighbours, and to about 0.03 electron. A positive imbalance makes Vzz more positive, but uneven p orbitals, which aren't counted, often outweigh it."]}, "run_times": {"this_property": ["r²SCAN+U single point with electric field gradients (40 atoms, 80 k-points): 36 s on 16 vCPUs (AMD EPYC).", "r²SCAN+U single point (40 atoms, 80 k-points): 95 s on 16 vCPUs (Intel Xeon).", "Together these used 35 vCPU-minutes."]}}